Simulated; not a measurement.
{"formula": "V3NiRu4", "space_group": "I4/mmm", "property": "Bader charges", "method": {"name": "r²SCAN, with Bader's analysis of the density", "program": "our DFT code", "known_error": "In our tests on over 100 crystals, our DFT code's and VASP's mean charges of an element differed by 0.01 e in the median, and by about 0.3 e at most, in perchlorates, where our DFT code's match a calculation with all the electrons."}, "notes": ["A Bader charge is not an oxidation state: in a salt it's usually smaller, and in an alloy it also counts how the atoms share the space.", "Our own script averages the atoms' charges, and gives any maximum of the density on a bond between two like atoms of a non-metal or metalloid to those atoms.", "Electrons between the atoms, as in an electride, count as an atom's unless the density has a maximum there.", "The remaining notes are on the crystal's structure and ground state.", "r²SCAN can give a metal moments that are too large, or that the real one lacks, and can choose the wrong order."], "structure": {"cell": {"a": 4.214, "c": 11.769}, "sites": [["V", "2a", 0, 0, 0], ["V", "4e", 0, 0, 0.2608], ["Ni", "2b", 0, 0, 0.5], ["Ru", "8g", 0, 0.5, 0.1286]], "relaxed_in": "r²SCAN", "starting_structure": "a calculated one from the Alexandria database"}, "values": {"mean_charges_e": {"V": 1.16, "Ni": -0.11, "Ru": -0.84}, "mean_basin_volumes_Å3": {"V": 9.0, "Ni": 11.1, "Ru": 16.6}}, "ground_state": {"method": "r²SCAN", "program": "our DFT code", "energy_above_hull_meV_per_atom": 30, "magnetic_order": "ferromagnetic"}, "run_times": {"this_property": ["Our DFT code, r²SCAN single point with Bader charges (8 atoms, 864 k-points, spin-polarised): 1.9 min on 4 vCPUs (AMD EPYC)."]}}